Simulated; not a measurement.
{"what": "The passage of one Cd atom through monolayer 1T-PtS₂ with one S vacancy in the upper face.", "series": ["Metals through monolayer 1T-PtS₂ with one S vacancy in the upper face (the metal changes)", "Cd through openings in monolayer 1T-PtS₂ (the opening changes)", "Cd through sheets with one chalcogen vacancy in the upper face (the sheet changes)"], "method": "Plane-wave PAW DFT in our DFT code, with a smooth cutoff about 570 eV, Gaussian smearing of 0.01 eV, a dipole correction and a search for lower electronic states at each minimum and top. Structures, and every value that names no other method, are from r²SCAN+rVV10 on Γ alone, at its own lattice constant. The values of HSE06+rVV10, rev-vdW-DF2, RPBE are single points at those structures, and not their own minima or saddles. HSE06's rVV10 has our DFT code's own fitted damping. RPBE has no dispersion. Each value under energies includes the change that r²SCAN+rVV10 gave on a Γ-centred 3×3 k-mesh. The periodic cell is neutral, with one guest, and the sheet free-standing, with no substrate, metal film or field. Energies are static, with no zero-point or thermal terms, and with collinear spin and no spin–orbit coupling.", "search": "The learned potential PET-MAD-S 1.6 proposed the structures: it dropped the atom on up to ten spots of each face (or of one, where they're alike) and put it at 16 random places in the sheet, all within 2.6 Å of the defect's middle, and relaxed 15 ways through, of which 1 had its minima relaxed in DFT. The minima and tops given here were then relaxed in r²SCAN+rVV10, with every atom free and the cell fixed, the tops by a climbing elastic band. The atom was also dropped into the widest channel in r²SCAN+rVV10 itself. The path is the lowest over all those hops, which may be joined through copies by symmetry. Hops that looked far lower than the highest weren't climbed. No path was tried on which the atom stays behind in place of one of the sheet's, so a lower route may exist.", "lab_check": "The barriers are unchecked, as we found no measured one for a metal's passage through a known opening. Against related measurements, mostly on supported sheets or bulk crystals, r²SCAN+rVV10 missed two of our marks. Taking a top under the free atom's energy plus 0.3 eV as passable, it gave 4 of 5 reported outcomes (3 of them inferred with DFT's help), but not the only one that was blocked, Au at bilayer silica. For K on graphene it gave a binding 46% (0.46 eV) stronger, and a height just over 7% lower, than those on graphite, against marks of 25% and 7%. It met our marks on 6 bond lengths in graphene's holes (1.2% off on average; 4 are EXAFS fits of N-doped carbon powders) and on adatoms' sites and magnetism (5 of 6 right, but not Co's site).", "known_errors": "The search can miss a lower path or minimum. A second one, with other random starts and twice the effort, moved 5 of 58 random cases' barriers by over 0.1 eV: one down by 0.4 eV (53%), and four up by 8 to 14%. Another learned potential led DFT to a barrier over 0.1 eV lower in 2 of 27 (by 4 to 5%), and to such a deeper minimum in 1 of 28 (by 7% of its binding). Cells about twice as large moved 10 barriers by 0.05 eV on average (1.5% of their mean, but 45% of the smallest), and their binding energies by up to 7%, though the cases that depend most on the k-mesh weren't among them. In 4 cases VASP, on the same structures, differed by up to 0.02 eV in the barrier (at most 8%) and up to 0.13 eV in the binding energy (29% of that one).", "definitions": "A minimum counts if the guest has pulled none of the sheet's atoms from its place and lies within 3.4 Å of the defect's axis, or else only where no other was found. A landing is the lowest such one that an atom dropped from that side relaxed into, which can lie within the sheet, or at which the proposed paths stopped at over 1.8 Å from the middle on that side, if the way from there has the same top. A barrier is the path's top over that landing, so it leaves out the energy to get away again afterwards. The binding energy is the free atom's and the empty sheet's, less that of the deepest minimum that counts, which needn't lie on the path. A height is over the sheet's middle plane, as that lies about the atom. The solid metal is hcp Cd.", "empty_sheet": {"cell": "Pt16S31", "unstrained_lattice_constant_A": 3.524, "faces_are_alike": false, "widest_straight_channel_radius_to_the_nuclei_A": 1.98, "cell_moment_muB": {"r²SCAN+rVV10": 0.0, "HSE06+rVV10": 0.0, "rev-vdW-DF2": 0.0, "RPBE": 0.0}, "highest_filled_and_lowest_empty_level_from_the_upper_vacuum_eV": {"r²SCAN+rVV10": [-6.29, -5.02], "HSE06+rVV10": [-6.51, -4.86]}, "about": "This is the lowest form that was found from starts near the plain cut. One whose atoms have hopped to other sites could be lower.", "largest_move_as_the_opening_relaxed_A": 0.09}, "free_atom_moment_muB": {"r²SCAN+rVV10": 0.0, "HSE06+rVV10": 0.0, "rev-vdW-DF2": 0.0, "RPBE": 0.0}, "outcome": "In r²SCAN+rVV10 the cell's moment is 2 μB at the upper landing and 0 at the top, so the barrier assumes that the spin changes freely on the way.", "energies": {"barrier_from_above_eV": {"r²SCAN+rVV10": 2.2, "HSE06+rVV10": 2.47, "rev-vdW-DF2": 1.93, "RPBE": 2.02}, "barrier_from_below_eV": {"r²SCAN+rVV10": 1.3, "HSE06+rVV10": 1.34, "rev-vdW-DF2": 1.54, "RPBE": 1.86}, "binding_energy_eV": {"r²SCAN+rVV10": 1.22, "HSE06+rVV10": 1.35, "rev-vdW-DF2": 0.51, "RPBE": -0.2}, "top_over_the_free_atom_eV": {"r²SCAN+rVV10": 0.98, "HSE06+rVV10": 1.11, "rev-vdW-DF2": 1.42, "RPBE": 2.22}, "deepest_minimum_over_the_solid_metal_eV": {"r²SCAN+rVV10": 0.11}, "top_over_the_solid_metal_eV": {"r²SCAN+rVV10": 2.31}, "deepest_minimum_over_an_adatom_on_the_perfect_sheet_eV": {"r²SCAN+rVV10": -0.91, "HSE06+rVV10": -1.13, "rev-vdW-DF2": -0.4, "RPBE": -0.19}, "top_over_an_adatom_on_the_perfect_sheet_eV": {"r²SCAN+rVV10": 1.29, "HSE06+rVV10": 1.34, "rev-vdW-DF2": 1.53, "RPBE": 1.84}}, "agreement": {"barrier_from_above": "The 4 functionals span 0.54 eV (25% of r²SCAN+rVV10's value), and agree on the sign.", "binding_energy": "The 4 functionals span 1.55 eV (127% of r²SCAN+rVV10's value), and differ in sign.", "top_over_the_free_atom": "The 4 functionals span 1.24 eV (127% of r²SCAN+rVV10's value), and agree on the sign."}, "rates": {"about": "log₁₀ of the passages a second of an atom at the upper landing, by Arrhenius's law with an assumed, and not calculated, attempt frequency of 10¹³ per second. It leaves out getting away on the far side, and the atom's leaving by easier ways.", "at_100_C": {"r²SCAN+rVV10": -16.7, "HSE06+rVV10": -20.4, "rev-vdW-DF2": -13.1, "RPBE": -14.3, "spread_in_decades": 7.3}, "at_400_C": {"r²SCAN+rVV10": -3.5, "HSE06+rVV10": -5.5, "rev-vdW-DF2": -1.4, "RPBE": -2.1, "spread_in_decades": 4.0}}, "landing_from_above": {"height_A": 1.7, "nearest_neighbours_A": {"Pt": [2.67, 2.67, 2.67]}, "guest_hirshfeld_moment_muB": 0.06, "guest_bader_charge_e": 0.72, "largest_move_of_a_sheet_atom_A": 0.15, "cell_moment_muB": {"r²SCAN+rVV10": 2.0, "HSE06+rVV10": 2.0, "rev-vdW-DF2": 2.0, "RPBE": 2.0}, "highest_filled_and_lowest_empty_level_from_the_upper_vacuum_eV": {"r²SCAN+rVV10": [-5.45, -4.74], "HSE06+rVV10": [-5.83, -4.56]}}, "landing_from_below": {"height_A": -3.25, "nearest_neighbours_A": {"S": [2.85, 2.85, 2.85]}, "guest_hirshfeld_moment_muB": 0.0, "guest_bader_charge_e": 0.42, "largest_move_of_a_sheet_atom_A": 0.06, "cell_moment_muB": {"r²SCAN+rVV10": 0.0, "HSE06+rVV10": 0.0, "rev-vdW-DF2": 0.0, "RPBE": 0.0}, "highest_filled_and_lowest_empty_level_from_the_upper_vacuum_eV": {"r²SCAN+rVV10": [-5.79, -5.12], "HSE06+rVV10": [-5.93, -4.97]}}, "top_of_the_path": {"height_A": 1.18, "nearest_neighbours_A": {"Pt": [2.57, 2.63, 2.69]}, "guest_hirshfeld_moment_muB": 0.0, "guest_bader_charge_e": 0.68, "sheet_bonds_opened": ["Pt–S from 2.34 to 3.67 Å", "Pt–S from 2.34 to 2.92 Å"], "sheet_bonds_made": ["Pt–Pt from 3.55 to 2.75 Å"], "largest_move_of_a_sheet_atom_A": 1.23, "cell_moment_muB": {"r²SCAN+rVV10": 0.0, "HSE06+rVV10": 0.0, "rev-vdW-DF2": 0.0, "RPBE": 0.0}, "highest_filled_and_lowest_empty_level_from_the_upper_vacuum_eV": {"r²SCAN+rVV10": [-5.8, -5.05], "HSE06+rVV10": [-6.13, -4.96]}, "energy_of_bending_the_sheet_alone_eV": 3.72}, "path": {"about": "From above to below, in r²SCAN+rVV10, without the finer mesh. Energies count from the landing from above, and the images' include the smearing's entropy.", "steps": [{"minimum_eV": 0.0, "height_A": 1.7, "nearest_neighbours_A": {"Pt": [2.67, 2.67, 2.67]}}, {"hop": "climbed", "top_eV": 2.03, "images_height_A": [1.7, 1.18, 0.57, -0.17, -0.99, -0.86, -1.93, -2.02, -2.43], "images_eV": [0.0, 2.03, 1.48, 1.22, 1.56, 1.35, 0.84, 0.73, 0.5], "images_cell_moment_muB": [2.0, 0.0, 0.0, 0.0, 0.0, 0.0, 0.0, 0.0, 0.0], "its_dips_relaxed": [{"minimum_eV": 1.22, "height_A": -0.22, "nearest_neighbours_A": {"S": [2.47, 2.47], "Pt": [2.6, 2.72, 2.72]}}]}, {"minimum_eV": 0.5, "height_A": -2.43, "nearest_neighbours_A": {"S": [2.42, 2.6, 2.6], "Pt": [2.71]}}, {"hop": "not climbed, as it looked far lower than the highest"}, {"minimum_eV": 0.5, "height_A": -3.25, "nearest_neighbours_A": {"S": [2.85, 2.85, 2.85]}}], "crosses_this_far_from_the_axis_A": 0.9}, "structures": {"about": "Cartesian positions in Å, from r²SCAN+rVV10, of the guest and of 24 of the sheet's atoms about its way.", "cell": [[14.094, 0.0, 0.0], [-7.047, 12.206, 0.0], [0.0, 0.0, 16.0]], "empty": ["Pt -1.71 0.99 -0.07", "S -1.75 -1.01 -1.29", "S -1.72 3.00 1.23", "S -3.53 2.04 -1.23", "Pt 1.75 -5.07 0.02", "Pt 0.00 -1.98 -0.07", "S 1.73 -2.99 1.23", "S 0.00 -4.08 -1.23", "Pt 1.71 0.99 -0.07", "S 3.46 -0.01 1.23", "S 1.75 -1.01 -1.29", "Pt 0.00 4.06 -0.02", "S 1.72 3.00 1.23", "S 0.00 2.02 -1.29", "Pt 3.51 -2.03 -0.02", "S 3.51 -4.07 -1.25", "S 3.53 2.04 -1.23", "Pt -5.26 1.01 0.02", "S -3.46 -0.01 1.23", "S -5.28 -1.01 -1.25", "Pt -1.75 -5.07 0.02", "Pt -3.51 -2.03 -0.02", "S -1.73 -2.99 1.23", "S -3.51 -4.07 -1.25"], "landing_from_above": ["Cd -0.01 0.00 1.73", "Pt -1.78 1.03 0.03", "S -1.73 -1.00 -1.19", "S -1.77 3.06 1.26", "S -3.63 2.10 -1.32", "Pt 1.76 -5.09 -0.01", "Pt 0.00 -2.06 0.03", "S 1.76 -3.07 1.26", "S 0.00 -4.19 -1.32", "Pt 1.78 1.03 0.03", "S 3.54 0.00 1.26", "S 1.74 -1.00 -1.19", "Pt 0.00 4.07 0.01", "S 1.77 3.06 1.26", "S 0.00 2.01 -1.19", "Pt 3.52 -2.03 0.02", "S 3.52 -4.06 -1.24", "S 3.63 2.09 -1.32", "Pt -5.29 1.02 -0.01", "S -3.54 0.01 1.25", "S -5.28 -1.02 -1.25", "Pt -1.76 -5.09 -0.01", "Pt -3.52 -2.03 0.01", "S -1.76 -3.07 1.26", "S -3.52 -4.06 -1.25"], "landing_from_below": ["Cd 0.00 0.00 -3.32", "Pt -1.72 0.99 -0.12", "S -1.77 -1.02 -1.33", "S -1.72 2.97 1.22", "S -3.55 2.05 -1.24", "Pt 1.75 -5.07 0.03", "Pt 0.00 -1.98 -0.12", "S 1.71 -2.98 1.22", "S 0.00 -4.10 -1.24", "Pt 1.72 0.99 -0.12", "S 3.44 0.01 1.22", "S 1.77 -1.02 -1.33", "Pt 0.00 4.07 0.01", "S 1.72 2.97 1.22", "S 0.00 2.05 -1.33", "Pt 3.52 -2.03 0.01", "S 3.52 -4.07 -1.23", "S 3.55 2.05 -1.24", "Pt -5.26 1.01 0.03", "S -3.44 0.01 1.22", "S -5.28 -1.02 -1.23", "Pt -1.75 -5.07 0.03", "Pt -3.52 -2.03 0.01", "S -1.71 -2.98 1.22", "S -3.52 -4.07 -1.23"], "top_of_the_path": ["Cd -0.13 -0.36 1.24", "Pt -1.82 1.10 -0.16", "S -1.92 -0.87 -1.41", "S -1.78 3.08 1.17", "S -3.63 2.12 -1.37", "Pt 1.75 -5.07 0.07", "Pt 0.28 -2.85 0.74", "S 2.26 -3.17 1.73", "S -0.10 -4.02 -1.15", "Pt 1.77 1.05 -0.04", "S 3.52 0.07 1.29", "S 1.74 -1.06 -1.05", "Pt -0.01 4.09 -0.06", "S 1.73 3.07 1.20", "S 0.02 2.05 -1.31", "Pt 3.59 -2.01 0.14", "S 3.51 -4.01 -1.15", "S 3.56 2.05 -1.29", "Pt -5.29 1.05 -0.07", "S -3.51 0.04 1.15", "S -5.30 -0.97 -1.34", "Pt -1.84 -5.13 -0.01", "Pt -3.50 -2.00 -0.09", "S -1.94 -3.11 1.30", "S -3.54 -4.07 -1.30"]}, "run_times": ["relaxation with r²SCAN+rVV10 in our DFT code (3 atoms): 8 s on 8 vCPUs (AMD EPYC).", "starting structures, relaxed by the learned potential PET-MAD-S 1.6 (47 atoms): 30 s on 4 vCPUs (AMD EPYC).", "r²SCAN+rVV10 relaxations in our DFT code, with searches for lower electronic states, 23 runs (47 to 48 atoms): 68 to 431 s each on 16 vCPUs (AMD EPYC, AMD EPYC 9755, Intel Xeon).", "a search for resting places and paths, by the learned potential PET-MAD-S 1.6 (48 atoms): 633 s on 8 vCPUs (Intel Xeon).", "r²SCAN+rVV10 climbing elastic band in our DFT code, with a search for lower electronic states at its top (48 atoms): 1,167 s on 16 vCPUs (AMD EPYC).", "single points in our DFT code, with searches for lower electronic states, by r²SCAN+rVV10, rev-vdW-DF2, RPBE, 5 runs (1 to 48 atoms): 96 to 1,560 s each on 16 vCPUs (AMD EPYC, AMD EPYC 9755).", "HSE06+rVV10 single point in our DFT code, started from r²SCAN+rVV10's, with searches for lower electronic states, 4 runs (1 to 48 atoms): 15 to 57 s each on one H100.", "single points in our DFT code, with searches for lower electronic states, by r²SCAN+rVV10 (47 atoms): 182 s on 16 vCPUs (AMD EPYC 9755).", "HSE06+rVV10 single point in our DFT code, started from r²SCAN+rVV10's, with searches for lower electronic states (47 atoms): 29 s on one H200.", "r²SCAN+rVV10 relaxation of the solid metal in our DFT code (2 atoms): 46 s on 8 vCPUs (Intel Xeon)."]}